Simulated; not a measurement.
{"formula": "NaAcOBr2", "space_group": "P4/nmm", "property": "band gap", "method": {"name": "HSE06, without phonons or spin–orbit coupling, but for the values that name the coupling", "program": "dft", "known_error": "In our tests on crystals other than halides to which it gave 4 to 6 eV, HSE06 missed 14 measured band gaps by 0.4 eV on average, nearly always too narrow, and 28 edges of absorption by as much, either way."}, "notes": ["The change that spin–orbit coupling makes to the gap is from HSE06 made self-consistent with it."], "values": {"band_gap_eV": 5.52, "gap_type": "direct", "valence_top_at": "Γ", "conduction_bottom_at": "Γ", "least_direct_gap_eV": 5.52, "band_gap_with_spin_orbit_eV": 5.34, "least_direct_gap_with_spin_orbit_eV": 5.34}, "structure": {"origin_choice": 2, "cell": {"a": 4.228, "c": 13.939}, "sites": [["Na", "2c", 0.25, 0.25, 0.4056], ["Ac", "2c", 0.25, 0.25, 0.9084], ["O", "2a", 0.75, 0.25, 0], ["Br", "2c", 0.25, 0.25, 0.1996], ["Br", "2c", 0.25, 0.25, 0.6131]], "relaxed_in": "r²SCAN+rVV10", "starting_structure": "a calculated one from the Alexandria database"}, "ground_state": {"method": "r²SCAN+rVV10", "program": "dft", "energy_above_hull_meV_per_atom": 26, "band_gap_eV": 4.8, "band_gap_with_spin_orbit_eV": 4.64, "magnetic_order": "none"}, "run_times": {"this_property": ["HSE06 single point with band energies (10 atoms, 36 k-points, bands at 4 k-points): 17 s on 16 vCPUs (Intel Xeon).", "HSE06 single point (10 atoms, 16 k-points): 7 s on 16 vCPUs (Intel Xeon).", "HSE06+SOC single point (10 atoms, 16 k-points): 1.9 min on 32 vCPUs (Intel Xeon).", "Together these used 67 vCPU-minutes."]}}